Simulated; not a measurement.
{"formula": "NdRhIn", "space_group": "P-62m", "property": "electric field gradients and quadrupole couplings", "method": {"name": "r²SCAN", "program": "our DFT code", "known_error": "In our tests on 74 crystals, 83 quadrupole couplings of various elements lay typically 10% from the measured ones, and within 25% four times in five, though small ones can be far off."}, "notes": ["The gradients are for atoms at rest. Vzz is the tensor's principal value of largest size. A coupling is the size of eQVzz/h, for the isotope's tabulated quadrupole moment Q (Stone, IAEA, INDC(NDS)-0833, 2021). A site's number counts its element's sites in the structure's order.", "Spin–orbit coupling is left out, which can move the gradients at and beside In. In our tests it moved some heavy elements' by next to nothing, and Bi's in Bi₂Se₃ by over half.", "In our tests on five metals of lanthanides with 4f in the core, each relaxed in both codes, our DFT code's and VASP's gradients at atoms other than the lanthanide and Pt differed by up to a quarter, and small ones and their asymmetries by more.", "Any hyperfine field from the 4f moments of Nd is left out.", "The remaining notes are on the crystal's structure and ground state.", "A real form can lie above another if it is made at high pressure or temperature. DFT can also misrank two forms, as r²SCAN puts rutile above anatase, and hcp Co above bcc.", "Nd is calculated as trivalent, with its 4f electrons held in the core, so their moment and levels are left out. Its PAW file is pslibrary's, regenerated with an added f projector that was set by agreement with VASP."], "caution": "Some of these results are doubtful; see the notes after them.", "structure": {"cell": {"a": 7.597, "c": 4.031}, "sites": [["Nd", "3f", 0.4109, 0, 0], ["Rh", "1a", 0, 0, 0], ["Rh", "2d", "1/3", "2/3", 0.5], ["In", "3g", 0.7501, 0, 0.5]], "relaxed_in": "r²SCAN", "starting_structure": "a calculated one from the Materials Project"}, "values": {"sites": {"Nd": {"Vzz_1e21_V_per_m2": null}, "Rh1": {"Vzz_1e21_V_per_m2": 4.75, "asymmetry": 0.0}, "Rh2": {"Vzz_1e21_V_per_m2": 11.1, "asymmetry": 0.0}, "In": {"Vzz_1e21_V_per_m2": 2.83, "asymmetry": 0.39, "Vzz_axis": "at right angles to c", "isotope": "115In", "quadrupole_coupling_size_MHz": 52.9, "highest_NQR_line_MHz": 8.7}}}, "ground_state": {"method": "r²SCAN", "program": "our DFT code", "energy_above_hull_meV_per_atom": 6, "magnetic_order_without_4f_moments": "none"}, "notes_on_the_results": {"notes": ["In 10²¹ V/m², Vzz comes out as +3.9 (asymmetry 0.95) at Nd. That isn't given as a value, since the 4f electrons are frozen as a round shell, which leaves out their own gradient.", "At In, a coarser mesh of k-points changes the gradient by 6%.", "By Löwdin's projections, In's p orbital along the axis of Vzz holds 0.72 electrons, and the two across it 0.72 each on average. These counts move charge from anions to cations, so they compare only between sites with like neighbours, and to about 0.03 electron. In our tests an imbalance of under 0.2 electron followed the gradient poorly.", "At Rh1 and Rh2, a coarser mesh of k-points may change the gradient by up to a quarter, or by 0.04 × 10²¹ V/m² where it is small.", "Where the asymmetry is near 1, Vzz's sign and axis say little.", "The remaining notes are on the crystal's structure and ground state.", "The crystal lies 6 meV per atom above another structure of this formula, one built by analogy with a form of LuRhIn, in space group Pnma."]}, "run_times": {"this_property": ["Our DFT code, r²SCAN single point with electric field gradients (9 atoms, 2,420 k-points): 20 s on 16 vCPUs (AMD EPYC).", "Our DFT code, r²SCAN single point with electric field gradients (9 atoms, 1,296 k-points): 38 s on 4 vCPUs (AMD EPYC).", "Our DFT code, r²SCAN single point (9 atoms, 588 k-points): 33 s on 4 vCPUs (AMD EPYC).", "Together these used 10 vCPU-minutes."]}}